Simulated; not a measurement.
{"formula": "Hf2AuZn6", "space_group": "P-3m1", "property": "Mössbauer parameters", "of": {"nucleus": "197Au"}, "method": {"name": "r²SCAN", "program": "dft", "known_error": "Those of linear gold(I) were 11 to 38% too small, and those of square-planar gold(III) up to 1.9 mm/s off, most of all where the measured one is near zero."}, "notes": ["Spin–orbit coupling is left out, which can move the gradients at and beside Hf and Au. In our tests it moved some heavy elements' by next to nothing, and Bi's in Bi₂Se₃ by over half.", "The line was fitted to shifts from −1.47 to +2.45 mm/s, so one outside that range may be further off."], "structure": {"cell": {"a": 5.39, "c": 5.752}, "sites": [["Hf", "2d", "1/3", "2/3", 0.1187], ["Au", "1a", 0, 0, 0], ["Zn", "6i", 0.1788, 0.8212, 0.6654]], "relaxed_in": "r²SCAN", "starting_structure": "a calculated one from the Alexandria database"}, "values": {"sites": {"Au": {"isomer_shift_mm_per_s": null, "quadrupole_splitting_mm_per_s": 0.77, "Vzz_1e21_V_per_m2": 7.28, "asymmetry": 0, "Vzz_axis": "along c"}}}, "ground_state": {"method": "r²SCAN", "program": "dft", "energy_above_hull_meV_per_atom": 84, "magnetic_order": "none"}, "notes_on_the_results": {"notes": ["The parameters are for atoms at rest. Velocities are for the γ ray of 77.3 keV. The splitting has the sign of eQVzz, for the ground level's tabulated quadrupole moment Q of +547 mb (Stone, IAEA, INDC(NDS)-0833, 2021).", "At Au the isomer shift comes out as +3.26 mm/s.", "By Löwdin's projections in the DFT code, Au's d orbitals hold 9.66 electrons, and dxy + dx²−y² − (dxz + dyz)/2 − dz² is −0.04, with z along the axis of Vzz. These counts move charge from anions to cations, so they compare only between sites with like neighbours, and to about 0.03 electron. A positive imbalance makes Vzz more positive, but uneven p orbitals, which aren't counted, often outweigh it.", "The isomer shift is against a source in Pt, from the density at the nucleus by a straight line that is fitted to the measured shifts of 12 sites. It misses those by nearly a fifth of their range, so the shift isn't given as a value."]}, "run_times": {"this_property": ["r²SCAN single point with electric field gradients (9 atoms, 3,150 k-points): 59 s on 4 vCPUs (Intel Xeon).", "r²SCAN single point with electric field gradients on a coarser k-mesh as a check (9 atoms, 1,617 k-points): 42 s on 4 vCPUs (AMD EPYC).", "r²SCAN single point (9 atoms, 9×9×9 k-mesh): 59 s on 4 vCPUs (Intel Xeon).", "Together these used 11 vCPU-minutes."]}}